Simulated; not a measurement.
{"series": "About 7.5 foreign atoms per nm² between two crystals of Cu(111)", "what_changes": "their element", "about": "These values are gathered from the members' own records, and the series may have further members that aren't given here. A pair of members is compared in the methods that have both. The methods disagree on it if two put it in opposite orders, each by more than any stated margin, and it's otherwise too close to tell if one is within that margin. Signs are counted likewise. A percentage is null where the mean size is within the margin. Agreement between methods doesn't show that they're right.", "quantities": [{"quantity": "the specific resistance at 300 K, in fΩ m²", "methods_and_checks": ["Landauer transmission at zero bias between perfect leads, by plane-wave DFT, with every method on one structure. The value is 1/G − (1/G₁ + 1/G₂)/2, where G₁ and G₂ are the ballistic conductances of the two leads alone. A join with foreign atoms is in the lowest form that was found with the conductors' faces free to rearrange, and not as a process would leave it. Leads of one conductor are aligned or twinned, so their clean join has no ordinary grain boundary and little or no resistance, whereas two conductors' has its own. Its values can differ twofold between nearly tied forms, or between repeats. This method missed its lab check. On sharp joins of 27 pairs of elemental metals, the main method differed from the resistances measured in cold, mostly sputtered multilayers by a factor of 1.8 on average, with 16 too high, and several off by over threefold. A magnet counted by a quarter of the sum of its two spins' resistances. Without the 4 pairs that mix most in those samples the mean factor was 1.6. Where two pairs' measurements differ by over 75%, it ordered them rightly 83% of the time. Through a layer of h-BN it was many orders of magnitude under the one measurement, whose transferred sheet may not have been in clean contact. We found no usable measurement for a conducting liner, a residue or a compound's join."], "members": [{"member": "B", "note": "It has 7.5 per nm². From the bottom up, the repeat's layers of atoms around the B are 12 Cu / 12 Cu / 10 Cu + 5 B (over 1.0 Å) / 12 Cu / 12 Cu, with 2.1, 2.1, 2.1 and 2.1 Å between their mean heights. Those foreign atoms have 6 bonds to each other. The plane there that the fewest bonds between the leads' atoms cross has 80% as many as in the lower crystal, counting a bond as fading from 2.6 to 2.91 Å. Other forms, in r²SCAN: 0.356 (0.01 J/m² higher) and 0.356 (0.01 J/m² higher).", "r²SCAN": 0.353, "PBEsol": 0.345, "LAK": 0.369}, {"member": "C", "note": "It has 7.5 per nm². From the bottom up, the repeat's layers of atoms around the C are 12 Cu / 12 Cu / 10 Cu + 5 C (over 1.3 Å) / 12 Cu / 12 Cu, with 2.1, 2.1, 2.2 and 2.1 Å between their mean heights. Those foreign atoms have 4 bonds to each other. The plane there that the fewest bonds between the leads' atoms cross has 76% as many as in the lower crystal, counting a bond as fading from 2.6 to 2.91 Å. Other forms, in r²SCAN: 0.557 (0.01 J/m² higher) and 0.566 (0.01 J/m² higher).", "r²SCAN": 0.567, "PBEsol": 0.557, "LAK": 0.581}, {"member": "Cl", "note": "It has 7.5 per nm². From the bottom up, the repeat's layers of atoms around the Cl are 12 Cu / 12 Cu / 5 Cl / 12 Cu / 12 Cu, with 2.0, 2.2, 2.3 and 2.0 Å between their mean heights. One plane there is crossed by no bond of under 2.91 Å between the leads' atoms. Other forms, in r²SCAN: 3.44 (0.01 J/m² higher) and 3.88 (0.02 J/m² higher).", "r²SCAN": 3.69, "PBEsol": 2.92, "LAK": 4.34}, {"member": "F", "note": "It has 7.5 per nm². From the bottom up, the repeat's layers of atoms around the F are 12 Cu / 12 Cu / 7 Cu + 5 F / 12 Cu / 12 Cu, with 2.0, 2.1, 2.1 and 2.0 Å between their mean heights. The plane there that the fewest bonds between the leads' atoms cross has 57% as many as in the lower crystal, counting a bond as fading from 2.6 to 2.91 Å. Other forms, in r²SCAN: 1.11 (0.00 J/m² higher) and 1.12 (0.02 J/m² higher).", "r²SCAN": 1.11, "PBEsol": 1.05, "LAK": 1.14}, {"member": "H", "note": "It has 7.5 per nm². From the bottom up, the repeat's layers of atoms around the H are 12 Cu / 12 Cu / 5 H / 12 Cu / 12 Cu, with 2.1, 1.1, 1.1 and 2.1 Å between their mean heights. The plane there that the fewest bonds between the leads' atoms cross has 93% as many as in the lower crystal, counting a bond as fading from 2.6 to 2.91 Å. Other forms, in r²SCAN: 0.165 (0.00 J/m² higher) and 0.17 (0.00 J/m² higher).", "r²SCAN": 0.146, "PBEsol": 0.135, "LAK": 0.157}, {"member": "N", "note": "It has 7.5 per nm². From the bottom up, the repeat's layers of atoms around the N are 12 Cu / 12 Cu / 2 N / 12 Cu / 3 N / 12 Cu / 12 Cu, with 2.1, 1.1, 1.1, 1.2, 1.2 and 2.1 Å between their mean heights. The plane there that the fewest bonds between the leads' atoms cross has 47% as many as in the lower crystal, counting a bond as fading from 2.6 to 2.91 Å. Other forms, in r²SCAN: 1.59 (0.02 J/m² higher) and 1.39 (0.04 J/m² higher).", "r²SCAN": 1.45, "PBEsol": 1.42, "LAK": 1.49}, {"member": "O", "note": "It has 7.5 per nm². From the bottom up, the repeat's layers of atoms around the O are 12 Cu / 12 Cu / 5 O / 12 Cu / 12 Cu, with 2.1, 1.3, 1.3 and 2.1 Å between their mean heights. The plane there that the fewest bonds between the leads' atoms cross has 14% as many as in the lower crystal, counting a bond as fading from 2.6 to 2.91 Å. Other forms, in r²SCAN: 1.3 (0.02 J/m² higher) and 1.54 (0.02 J/m² higher).", "r²SCAN": 1.27, "PBEsol": 1.19, "LAK": 1.32}, {"member": "S", "note": "It has 7.5 per nm². From the bottom up, the repeat's layers of atoms around the S are 12 Cu / 12 Cu / 11 Cu + 1 S / 7 Cu + 3 S / 11 Cu + 1 S / 12 Cu / 12 Cu, with 2.1, 2.1, 2.1, 2.1, 2.1 and 2.1 Å between their mean heights. The plane there that the fewest bonds between the leads' atoms cross has 55% as many as in the lower crystal, counting a bond as fading from 2.6 to 2.91 Å. Other forms, in r²SCAN: 0.907 (0.01 J/m² higher) and 0.85 (0.03 J/m² higher).", "r²SCAN": 0.894, "PBEsol": 0.839, "LAK": 0.945}, {"member": "Si", "note": "It has 7.5 per nm². From the bottom up, the repeat's layers of atoms around the Si are 12 Cu / 12 Cu / 11 Cu + 1 Si / 8 Cu + 4 Si / 12 Cu / 12 Cu, with 2.1, 2.1, 2.1, 2.1 and 2.1 Å between their mean heights. The plane there that the fewest bonds between the leads' atoms cross has 61% as many as in the lower crystal, counting a bond as fading from 2.6 to 2.91 Å. Other forms, in r²SCAN: 0.29 (0.01 J/m² higher) and 0.248 (0.02 J/m² higher).", "r²SCAN": 0.29, "PBEsol": 0.276, "LAK": 0.309}], "agreement": {"margin": 0.02, "all methods": {"on_each_member's_sign": {"agree": 9, "disagree": 0}, "on_each_pair's_order": {"agree": 36, "disagree": 0}}, "PBEsol against r²SCAN": {"on_each_member's_sign": {"agree": 9, "disagree": 0}, "on_each_pair's_order": {"agree": 36, "disagree": 0}, "mean_difference": -0.115, "mean_absolute_difference_as_percent_of_the_mean_size": 10.6, "mean_absolute_difference_in_changes_between_members_as_percent_of_their_mean_size": 17.0}, "LAK against r²SCAN": {"on_each_member's_sign": {"agree": 9, "disagree": 0}, "on_each_pair's_order": {"agree": 36, "disagree": 0}, "mean_difference": 0.0979, "mean_absolute_difference_as_percent_of_the_mean_size": 9.0, "mean_absolute_difference_in_changes_between_members_as_percent_of_their_mean_size": 13.8}}}, {"quantity": "the least work of separation that was found, with the foreign atoms free to take either face, in J/m²", "methods_and_checks": ["Plane-wave DFT, at 0 K, with the other methods as single points. A join with foreign atoms is in the lowest form that was found with the conductors' faces free to rearrange, and not as a process would leave it. Leads of one conductor are aligned or twinned, so their clean join has no ordinary grain boundary and little or no resistance, whereas two conductors' has its own. Its values can differ twofold between nearly tied forms, or between repeats. The work of separation is the least that was found for a cut at the join, with the foreign atoms free to take any place on either face, so a fast crack may need more. The leads' atoms only relax after each such move, though that can rebuild a face. None comes from or goes to the bulk on parting, so the faces keep any vacancies of the join. Works of adhesion missed our lab check, on 12 similar pairs, nearly all with Cu. Clean cells at 0 K differed from the measurements, most of which were made hot, by 99% of their size on average (10 too high)."], "members": [{"member": "B", "note": "It has 7.5 per nm². From the bottom up, the repeat's layers of atoms around the B are 12 Cu / 12 Cu / 10 Cu + 5 B (over 1.0 Å) / 12 Cu / 12 Cu, with 2.1, 2.1, 2.1 and 2.1 Å between their mean heights. Those foreign atoms have 6 bonds to each other. The plane there that the fewest bonds between the leads' atoms cross has 80% as many as in the lower crystal, counting a bond as fading from 2.6 to 2.91 Å. On parting, 10 Cu of the leads moved by over 1 Å (up to 1.4), and the work includes whatever that rebuilding gains.", "r²SCAN": 2.71, "PBEsol": 2.92, "RPBE": 1.92}, {"member": "C", "note": "It has 7.5 per nm². From the bottom up, the repeat's layers of atoms around the C are 12 Cu / 12 Cu / 10 Cu + 5 C (over 1.3 Å) / 12 Cu / 12 Cu, with 2.1, 2.1, 2.2 and 2.1 Å between their mean heights. Those foreign atoms have 4 bonds to each other. The plane there that the fewest bonds between the leads' atoms cross has 76% as many as in the lower crystal, counting a bond as fading from 2.6 to 2.91 Å.", "r²SCAN": 2.4, "PBEsol": 2.69, "RPBE": 1.56}, {"member": "Cl", "note": "It has 7.5 per nm². From the bottom up, the repeat's layers of atoms around the Cl are 12 Cu / 12 Cu / 5 Cl / 12 Cu / 12 Cu, with 2.0, 2.2, 2.3 and 2.0 Å between their mean heights. One plane there is crossed by no bond of under 2.91 Å between the leads' atoms. A small or negative work, as in RPBE, is unsure, since these methods have no long-range dispersion and only r²SCAN relaxed the gap. A negative one can mean that the rearranged halves lie lower, or that the faces repel at that gap in that method.", "r²SCAN": 0.26, "PBEsol": 0.26, "RPBE": -0.12}, {"member": "F", "note": "It has 7.5 per nm². From the bottom up, the repeat's layers of atoms around the F are 12 Cu / 12 Cu / 7 Cu + 5 F / 12 Cu / 12 Cu, with 2.0, 2.1, 2.1 and 2.0 Å between their mean heights. The plane there that the fewest bonds between the leads' atoms cross has 57% as many as in the lower crystal, counting a bond as fading from 2.6 to 2.91 Å. On parting, 1 Cu of the leads moved by over 1 Å (up to 2.7), and the work includes whatever that rebuilding gains.", "r²SCAN": 1.47, "PBEsol": 1.47, "RPBE": 0.62}, {"member": "H", "note": "It has 7.5 per nm². From the bottom up, the repeat's layers of atoms around the H are 12 Cu / 12 Cu / 5 H / 12 Cu / 12 Cu, with 2.1, 1.1, 1.1 and 2.1 Å between their mean heights. The plane there that the fewest bonds between the leads' atoms cross has 93% as many as in the lower crystal, counting a bond as fading from 2.6 to 2.91 Å.", "r²SCAN": 2.2, "PBEsol": 2.46, "RPBE": 1.49}, {"member": "N", "note": "It has 7.5 per nm². From the bottom up, the repeat's layers of atoms around the N are 12 Cu / 12 Cu / 2 N / 12 Cu / 3 N / 12 Cu / 12 Cu, with 2.1, 1.1, 1.1, 1.2, 1.2 and 2.1 Å between their mean heights. The plane there that the fewest bonds between the leads' atoms cross has 47% as many as in the lower crystal, counting a bond as fading from 2.6 to 2.91 Å. On parting, 9 Cu of the leads moved by over 1 Å (up to 2.1), and the work includes whatever that rebuilding gains.", "r²SCAN": 2.31, "PBEsol": 2.48, "RPBE": 1.54}, {"member": "O", "note": "It has 7.5 per nm². From the bottom up, the repeat's layers of atoms around the O are 12 Cu / 12 Cu / 5 O / 12 Cu / 12 Cu, with 2.1, 1.3, 1.3 and 2.1 Å between their mean heights. The plane there that the fewest bonds between the leads' atoms cross has 14% as many as in the lower crystal, counting a bond as fading from 2.6 to 2.91 Å.", "r²SCAN": 1.55, "PBEsol": 1.49, "RPBE": 0.67}, {"member": "S", "note": "It has 7.5 per nm². From the bottom up, the repeat's layers of atoms around the S are 12 Cu / 12 Cu / 11 Cu + 1 S / 7 Cu + 3 S / 11 Cu + 1 S / 12 Cu / 12 Cu, with 2.1, 2.1, 2.1, 2.1, 2.1 and 2.1 Å between their mean heights. The plane there that the fewest bonds between the leads' atoms cross has 55% as many as in the lower crystal, counting a bond as fading from 2.6 to 2.91 Å. On parting, 6 Cu of the leads moved by over 1 Å (up to 2.5), and the work includes whatever that rebuilding gains.", "r²SCAN": 1.08, "PBEsol": 1.36, "RPBE": 0.44}, {"member": "Si", "note": "It has 7.5 per nm². From the bottom up, the repeat's layers of atoms around the Si are 12 Cu / 12 Cu / 11 Cu + 1 Si / 8 Cu + 4 Si / 12 Cu / 12 Cu, with 2.1, 2.1, 2.1, 2.1 and 2.1 Å between their mean heights. The plane there that the fewest bonds between the leads' atoms cross has 61% as many as in the lower crystal, counting a bond as fading from 2.6 to 2.91 Å. On parting, 8 Cu of the leads moved by over 1 Å (up to 1.5), and the work includes whatever that rebuilding gains.", "r²SCAN": 2.47, "PBEsol": 2.7, "RPBE": 1.8}], "agreement": {"margin": 0.05, "all methods": {"on_each_member's_sign": {"agree": 8, "disagree": 1}, "on_each_pair's_order": {"agree": 32, "disagree": 0, "too_close_to_tell": 4}}, "PBEsol against r²SCAN": {"on_each_member's_sign": {"agree": 9, "disagree": 0}, "on_each_pair's_order": {"agree": 33, "disagree": 0, "too_close_to_tell": 3}, "mean_difference": 0.153, "mean_absolute_difference_as_percent_of_the_mean_size": 9.1, "mean_absolute_difference_in_changes_between_members_as_percent_of_their_mean_size": 17.0}, "RPBE against r²SCAN": {"on_each_member's_sign": {"agree": 8, "disagree": 1}, "on_each_pair's_order": {"agree": 33, "disagree": 0, "too_close_to_tell": 3}, "mean_difference": -0.726, "mean_absolute_difference_as_percent_of_the_mean_size": 39.7, "mean_absolute_difference_in_changes_between_members_as_percent_of_their_mean_size": 18.4}}}]}